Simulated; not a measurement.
{"formula": "InSb", "space_group": "P6_3mc", "property": "point defect", "of": {"defect": "Sb on In's site"}, "method": {"name": "r²SCAN+rVV10 supercell at one k-point, searched from several starting structures in PBEsol, corrected for its size, and set against HSE06's band edges", "program": "VASP 6.6.1, with our DFT code for the band edges and the permittivity, and pydefect 0.10.1 for the correction", "known_error": "This sort of defect wasn't checked systematically, but donors' levels deeper than 0.1 eV were 0.4 eV from measured ones on average, and anion vacancies' 0.6 eV; formation energies were 0.5 eV off for Schottky and Frenkel pairs, nearly all in halides, and a like calculation of neutral oxygen vacancies was 0.8 eV off."}, "notes": ["The remaining notes are on the crystal's structure and ground state.", "A real form can lie above another if it is made at high pressure or temperature. DFT can also misrank two forms, as r²SCAN puts rutile above anatase, and hcp Co above bcc.", "With spin–orbit coupling a gap in r²SCAN+rVV10 is usually too narrow, so it needn't be nearer the real one than the gap without."], "caution": "Some of these results are doubtful; see the notes after them.", "values": {"host_band_gap_eV": 0.37, "stable_charges": [2, 1, 0], "transition_levels": [{"charges": "+2/+1", "above_valence_band_eV": 0.07, "below_conduction_band_eV": 0.29}, {"charges": "+1/0", "above_valence_band_eV": 0.35, "below_conduction_band_eV": 0.02}], "formation_energy_with_fermi_level_at_valence_band_top_eV": {"+2": 0.95, "+1": 1.02, "0": 1.37, "-1": 2.58}, "formation_energy_with_fermi_level_in_mid_gap_eV": 1.21, "growth_for_these_energies": {"favours_the_defect": "most", "chemical_potentials_from_elements_at_0_K_eV": {"Sb": 0.0, "In": -0.39}, "in_equilibrium_with": ["elemental Sb"]}, "opposite_growth": {"chemical_potentials_from_elements_at_0_K_eV": {"Sb": -0.39, "In": 0.0}, "in_equilibrium_with": ["elemental In"], "adds_to_formation_energy_eV": 0.77}, "unpaired_electrons": {"+2": 0, "+1": 1, "0": 0}}, "structure": {"cell": {"a": 4.597, "c": 7.575}, "sites": [["In", "2b", "1/3", "2/3", 0], ["Sb", "2b", "1/3", "2/3", 0.3737]], "relaxed_in": "r²SCAN+rVV10", "starting_structure": "a calculated one from the Materials Project"}, "ground_state": {"method": "r²SCAN+rVV10", "program": "our DFT code", "energy_above_hull_meV_per_atom": 9, "magnetic_order": "none"}, "notes_on_the_results": {"notes": ["Charges from +2 to −4 were calculated, in a supercell of 48 atoms whose images lie 11.9 Å apart. There, at one mean-value k-point, away from Γ, VASP relaxed 26 defect structures with PBEsol, and then, with r²SCAN+rVV10, the best at each charge that the defect held. A relaxation stops, often at its first step in the second functional, once it is predicted to gain under 4 meV more in the first or 8 meV in the second, and that gain is counted. One that runs out of steps may have up to 50 meV left. The size correction (after Kumagai and Oba) uses a static permittivity of 14.0 to 15.3 by axis, from our DFT code's perturbation theory with r²SCAN. That functional gives this crystal a direct gap of only 0.14 eV, so the permittivity is a rough one, from a coarse k-mesh that avoids the points of high symmetry.", "Aligned by the mean electrostatic potential, HSE06's valence-band top lies 0.12 eV below r²SCAN+rVV10's, and its conduction-band bottom 0.11 eV above r²SCAN+rVV10's, whose gap is 0.13 eV with the supercell's settings. Spin–orbit coupling is left out, and may narrow that gap by up to a few tenths of an eV. Unless it is said below, a deep level stays put while those edges move, so its depth changes by that edge's shift.", "At a charge of +2, it has 4 Sb at 2.84 to 2.88 Å, where In had 4 Sb at 2.82 Å. At a charge of +1, with one unpaired electron and 79% of the atoms' spin on five Sb, it has 4 Sb at 2.90 to 2.94 Å, where In had 4 Sb at 2.82 Å. At a charge of 0, it has 3 Sb at 2.85 Å, where In had 4 Sb at 2.82 Å (of which 1 Sb is now 4.08 Å away), and lies 1.7 Å off the site.", "That near the valence-band top, and at so high a charge, (+2/+1) may not lie in the gap at all, given the error of the correction for the cell's size.", "With the Fermi level at the valence-band top, the formation energy is 3.27 eV at a charge of −2, 4.68 eV at −3 and 6.00 eV at −4. By these runs those charges are never stable, and in a larger cell the defect may not keep them.", "The level (+2/+1) lies inside r²SCAN's own valence band, and would leave the gap if it moved with that edge to HSE06's. Only the nearest neighbours are listed, so longer bonds may be left out.", "The remaining notes are on the crystal's structure and ground state.", "The crystal lies 9 meV per atom above another structure of this formula, a measured one (COD 9008853) in space group F-43m.", "In r²SCAN+rVV10, a gap as narrow as this crystal's is often half the real one, or less."]}, "run_times": {"this_property": ["Our DFT code, r²SCAN single point, 2 runs (4 atoms): 12 s (75 k-points) and 14 s (320 k-points) on 4 vCPUs (Intel Xeon).", "Our DFT code, r²SCAN single point with band energies, 3 runs (4 atoms, 196 k-points): from 5 s (bands at 4 k-points) to 25 s (bands at 90 k-points) on 4 vCPUs, summing to 43 s.", "Our DFT code, HSE06 single point (4 atoms, 144 k-points): 15 s on 16 vCPUs (AMD EPYC).", "Our DFT code, HSE06 single point with band energies, 2 runs (4 atoms, 144 k-points, bands at 3 k-points): 29 to 39 s each on 16 vCPUs.", "Our DFT code, r²SCAN DFPT permittivity and Born charges with their ground state (4 atoms, 75 k-points): 98 s on 4 vCPUs (AMD EPYC).", "Our DFT code, r²SCAN DFPT Γ-point phonons with their ground state (4 atoms, 75 k-points): 3.7 min on 4 vCPUs (AMD EPYC).", "pydefect, finite-size charge corrections, 27 runs: 2 to 3 s each on 4 vCPUs, summing to 59 s.", "Its runs, timed or not, include those on the perfect crystal, and any on an element, but not those behind its hull of competing phases."]}}